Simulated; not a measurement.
{"formula": "HfSi", "space_group": "Pnma", "property": "electric field gradients and quadrupole couplings", "method": {"name": "r²SCAN", "program": "dft", "known_error": "In our tests on 74 crystals, 83 quadrupole couplings of various elements lay typically 10% from the measured ones, and within 25% four times in five, though small ones can be far off."}, "notes": ["The gradients are for atoms at rest. Vzz is the tensor's principal value of largest size. A coupling is the size of eQVzz/h, for the isotope's tabulated quadrupole moment Q (Stone, IAEA, INDC(NDS)-0833, 2021).", "Spin–orbit coupling is left out, which can move the gradients at and beside Hf. In our tests it moved some heavy elements' by next to nothing, and Bi's in Bi₂Se₃ by over half."], "caution": "Some of these results are doubtful; see the notes after them.", "values": {"sites": {"Hf": {"Vzz_1e21_V_per_m2": -4.15, "asymmetry": 0.42, "Vzz_axis": "towards a neighbouring Si", "isotope": "177Hf", "quadrupole_coupling_size_MHz": 338, "highest_NQR_line_MHz": 71.1}, "Si": {"Vzz_1e21_V_per_m2": -1.78, "asymmetry": 0.22}}}, "structure": {"cell": {"a": 6.872, "b": 3.766, "c": 5.229}, "sites": [["Hf", "4c", 0.1751, 0.25, 0.1256], ["Si", "4c", 0.0433, 0.25, 0.6392]], "relaxed_in": "r²SCAN", "starting_structure": "a measured one from the Crystallography Open Database"}, "ground_state": {"method": "r²SCAN", "program": "dft", "energy_above_hull_meV_per_atom": 0, "magnetic_order": "none"}, "notes_on_the_results": {"notes": ["At Si, a coarser mesh of k-points may change the gradient by up to a quarter, or by 0.04 × 10²¹ V/m² where it is small.", "The remaining notes are on the crystal's structure and ground state.", "Learned potentials relaxed some other structures of this formula and put them higher, and DFT didn't calculate them, so one may still be lower."]}, "run_times": {"this_property": ["r²SCAN single point with electric field gradients, 2 runs (8 atoms): 9 s (1,386 k-points) and 32 s (2,970 k-points) on 16 vCPUs (AMD EPYC)."]}}